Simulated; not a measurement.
{"formula": "Rb2Li14Pb3O14", "space_group": "Immm", "property": "point defect", "of": {"defect": "Sb on Pb's site", "site": ["Pb", "2c", 0.5, 0.5, 0]}, "method": {"name": "HSE06 supercell at one k-point, with the atoms held where r²SCAN left them after a search in PBEsol, and corrected for its size", "program": "VASP 6.6.1, with our DFT code for the band gap and the permittivities, and pydefect 0.10.1 for the correction"}, "notes": ["Charges from +1 to −1 were calculated, in a supercell of 132 atoms whose images lie 10.8 Å apart. There, at one mean-value k-point, away from Γ, VASP relaxed twelve defect structures with PBEsol, and then, with r²SCAN, the best at each charge that the defect held. A relaxation stops, often at its first step in the second functional, once it is predicted to gain under 4 meV more in the first or 8 meV in the second, and that gain is counted. One that runs out of steps may have up to 50 meV left. The size correction (after Kumagai and Oba) uses a static permittivity of 8.5 to 14.4 by axis. Of two sites it is on the one that is lowest at a charge of +1, by 0.00 eV in PBEsol. Its other charges were started only there, and on another site its levels may differ.", "Only the nearest neighbours are listed, so longer bonds may be left out.", "In such a compound of Pb, HSE06's gap may be too wide as well as too narrow, and the levels' depths err with it.", "The remaining notes are on the crystal's structure and ground state.", "The gap in r²SCAN is typically 20 to 30% too narrow, by our tests."], "caution": "Some of these results are doubtful; see the notes after them.", "values": {"host_band_gap_eV": 3.42, "stable_charges": [1, 0], "further_charges_may_be_stable": true, "transition_levels": [{"charges": "+1/0", "above_valence_band_eV": null, "below_conduction_band_eV": null}]}, "structure": {"cell": {"a": 7.27, "b": 7.958, "c": 12.837}, "sites": [["Rb", "4e", 0.2671, 0, 0], ["Li", "4g", 0, 0.3421, 0], ["Li", "8l", 0, 0.3547, 0.2688], ["Li", "16o", 0.2273, 0.344, 0.1345], ["Pb", "2c", 0.5, 0.5, 0], ["Pb", "4i", 0, 0, 0.228], ["O", "4f", 0.2048, 0.5, 0], ["O", "8l", 0, 0.187, 0.3728], ["O", "8l", 0, 0.2184, 0.1289], ["O", "8m", 0.2915, 0, 0.2497]], "relaxed_in": "r²SCAN", "starting_structure": "a calculated one from the Materials Project"}, "ground_state": {"method": "r²SCAN", "program": "our DFT code", "energy_above_hull_meV_per_atom": 0, "magnetic_order": "none"}, "notes_on_the_results": {"notes": ["VASP then ran HSE06 on two of the defect's structures and on the perfect cell, with the atoms held. Those are the states that were stable in r²SCAN or might become so, and the hybrid hasn't tested any other charge. The valence-band top is the perfect cell's highest level, moved by r²SCAN's step from its k-point to the true top, and the gap of 3.4 eV is HSE06's by our DFT code. These values leave out spin–orbit coupling, which widens the ground state's gap by 0.02 eV.", "As the Fermi level rises through the gap, the defect's charge goes from +1 to 0. (+1/0) isn't settled: at a charge of 0, the study in r²SCAN, with self-interaction taken out, traps its electron, and the hybrid binds it less than that study does, and by under 0.6 eV if at all, on a structure from that study. It isn't known whether the defect can turn negative.", "Counting from the valence-band top, the study from r²SCAN's energies, in the same gap, has (+1/0) at 2.46 eV. That study's energy at a charge of 0 isn't plain r²SCAN's, whose self-interaction tends to spread a carrier. The trapped electron's energy is taken from its orbital, as calculated in the same structure without that carrier. Not all of that study's levels are settled.", "At a charge of +1, it has 6 O at 2.00 to 2.03 Å, where Pb had 6 O at 2.15 to 2.21 Å.", "With self-interaction taken out, the study in r²SCAN traps an electron 0.97 eV from the conduction-band bottom, at a charge of 0. Methods can differ by half an eV or more on such a carrier, even on one structure.", "At a charge of −1 the extra electrons spread widely from each of the search's usual starting structures that settled in PBEsol, whose conduction band lies too low. So four distorted starting structures were relaxed again at a k-point where that band lies 0.26 eV higher. None gave a settled structure with those electrons localised in the gap. A DX centre isn't ruled out.", "These further numbers aren't settled. A state at a charge of 0 isn't counted, since a carrier is bound less than in r²SCAN with its self-interaction taken out. If it is counted, then by HSE06's own states, at +1 and 0, (+1/0) lies 0.18 eV below the conduction-band bottom.", "No starting structure put a second electron into the first one's distortion, so a state with two may lie lower than any here, which would deepen its level or add one."], "on_the_method": {"known_error": "Twenty donors' levels were 0.13 eV from measured ones on average, but the eight deeper than 0.1 eV were 0.3 off and the worst 1.2."}}, "run_times": {"this_property": ["Our DFT code, r²SCAN single point (33 atoms, 32 k-points): 19 s on 4 vCPUs (AMD EPYC).", "Our DFT code, HSE06 single point with band energies (33 atoms, 32 k-points, bands at 2 k-points): 2.3 min on 16 vCPUs (AMD EPYC).", "Our DFT code, r²SCAN single point with band energies (33 atoms, 4×4×4 k-mesh, bands at 4 k-points): 7 s on 16 vCPUs (AMD EPYC).", "Our DFT code, r²SCAN DFPT Γ-point phonons, permittivity and Born charges with their ground state (33 atoms, 48 k-points, further k-points of its own for the field's response): 89 s on 16 vCPUs (AMD EPYC).", "pydefect, finite-size charge corrections, 18 runs: 2 to 5 s each on 4 vCPUs (AMD EPYC), summing to 46 s.", "Its runs, timed or not, include those on the perfect crystal, and the semilocal search for the defect's structures."]}}